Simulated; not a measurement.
{"formula": "RbTl2TiI6", "space_group": "P1", "property": "magnetic ordering temperature, exchange couplings and magnons", "method": {"name": "r²SCAN+U+rVV10 (U = 1.4 eV on Ti) fit to collinear orders' energies, with a classical Monte Carlo", "program": "The DFT code and UppASD 6.0.2", "known_error": "On oxides and fluorides with a U it was mostly too low, and came within a quarter of the measured ordering temperature for 7 of 9 in our first test but only 1 of 11 in a second, where it gave 0.1 to 2 times the measured one, and it was far too high for a ferromagnetic iodide."}, "notes": ["These values belong to the calculated collinear order, which may well not be the real one, and another order would have others.", "The couplings are from the energies of collinear orders, with the relaxed crystal held. 18 runs were made, in cells of up to 40 atoms. The k-meshes have 6 to 12 points.", "The Curie–Weiss temperature is much rougher than an ordering temperature, and can have the wrong sign where couplings compete.", "A coupling's neighbours are the number of such pairs that an atom of its first site has, on average.", "With the same couplings, quantum spins S would have mean-field and Curie–Weiss temperatures (S + 1)/S times as large as these classical ones.", "With a U the couplings and magnons may still be too strong. Classical spins order too low, which can hide that in the temperature.", "The values leave out spin–orbit coupling.", "The remaining notes are on the crystal's structure and ground state.", "In our tests on five chlorides and bromides, the gap in r²SCAN with a U was up to 1.5 eV too narrow.", "r²SCAN+U+rVV10 can choose the wrong magnetic order, or give one to a crystal that really has none.", "A U can give moments to a compound with one d electron that really has none, as it does the metal SrVO₃, and VO₂, whose ions really pair.", "With a U, an order of the d orbitals can distort a crystal far more than it really does."], "caution": "Some of these results are doubtful; see the notes after them.", "structure": {"cell": {"a": 8.455, "b": 8.48, "c": 8.514, "alpha": 60.34, "beta": 60.54, "gamma": 60.29}, "sites": [["Rb", "1a", 0, 0, 0], ["Tl", "1a", 0.28, 0.2807, 0.2781], ["Tl", "1a", 0.8006, 0.7991, 0.8039], ["Ti", "1a", 0.4878, 0.4903, 0.4901], ["I", "1a", 0.14, 0.6777, 0.4041], ["I", "1a", 0.2752, 0.6009, 0.8239], ["I", "1a", 0.4004, 0.1438, 0.6775], ["I", "1a", 0.6018, 0.8198, 0.2806], ["I", "1a", 0.6775, 0.4008, 0.1439], ["I", "1a", 0.8218, 0.277, 0.6014]], "relaxed_in": "r²SCAN+U+rVV10 (U = 1.4 eV on Ti)", "starting_structure": "a calculated one from the Alexandria database"}, "values": {"curie_temperature_K": 1.1, "mean_field_temperature_K": 1.4, "curie_weiss_temperature_K": 1.4, "model_keeps_the_order": true, "magnon_bandwidth_meV": 1.2, "mean_spins_with_what_they_induce_μB": {"Ti": 1.0}, "chief_couplings": [{"pair": "Ti–Ti", "distance_Å": 8.48, "neighbours": 2, "J_meV": 0.06}, {"pair": "Ti–Ti", "distance_Å": 8.51, "neighbours": 2, "J_meV": 0.04}, {"pair": "Ti–Ti", "distance_Å": 8.51, "neighbours": 2, "J_meV": 0.03}, {"pair": "Ti–Ti", "distance_Å": 8.55, "neighbours": 2, "J_meV": 0.03}, {"pair": "Ti–Ti", "distance_Å": 8.55, "neighbours": 2, "J_meV": 0.02}]}, "ground_state": {"method": "r²SCAN+U+rVV10", "program": "dft", "energy_above_hull_meV_per_atom": 59, "magnetic_order": "ferromagnetic", "kind_of_order_is_decided_in_this_method": false}, "notes_on_the_results": {"notes": ["They are fitted to E = −Σ J e·e over pairs of unit vectors, so a positive J favours parallel spins. There are 6 couplings, out to 8.6 Å, which take in those of longer bonds. Of the couplings, 1 is too small to tell from none, and taken as none. The fit misses the energies by 0.02 meV per spin, where those energies span 0.31 meV per spin.", "All of one atom's couplings add up to: Ti +0.36 meV.", "In the model this order is stable against every small turn, so no spiral, canting or other order lies lower.", "The order's stiffness depends on distant couplings, which stand in for all longer ones, so the Monte Carlo's figure is rough.", "The magnons are from linear spin-wave theory without anisotropy, and the stiffness D of ħω = Dq² is 8.2 meV Å², the geometric mean of three principal values that run from 5.3 to 13. That is an exchange stiffness A of 0.01 pJ/m. But the long waves depend too much on distant couplings for that to be given as a value.", "The remaining notes are on the crystal's structure and ground state.", "The crystal's structure is within 0.1 Å of space group R3.", "The crystal's relaxation began in space group R3 with 10 atoms in the primitive cell, and didn't keep that symmetry.", "The magnetic order is undecided, since the lowest states are too close to rank with confidence. The spins lie 8.5 Å or more apart and hardly couple, so they would be paramagnetic at all but the lowest temperatures.", "The gap depends on the order: in r²SCAN+U+rVV10 and on the same k-points, another state, with opposed spins and no net moment, has a gap that is 0.13 eV wider."]}, "run_times": {"this_property": ["r²SCAN+U+rVV10 single point, 18 runs (spin-polarised): from 22 s (20 atoms, 12 k-points) to 1.7 min (40 atoms, 6 k-points) on 16 vCPUs (Intel Xeon), summing to 14 min.", "UppASD, classical Heisenberg Monte Carlo temperature scan with the model's ground state and spin waves (1 spin and 5 couplings per cell, supercells of some thousands of spins): 23 s on 16 vCPUs (AMD EPYC).", "Together these used 3.9 vCPU-hours."]}}